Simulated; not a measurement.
{"formula": "AgAlO2", "space_group": "R-3m", "property": "vacancy", "of": {"defect": "Ag vacancy", "charge": 0}, "method": {"name": "r²SCAN supercell, relaxed in a fixed cell", "program": "dft", "known_error": "In 25 pure metals the vacancy's energy was 0.3 eV from the measured one on average and up to 1.1 eV off, and five vacancies other than O's in compounds with a gap were 0.2 to 1.1 eV too low; no alloy or metallic compound was checked, and of magnetic compounds only two oxides, whose O vacancies were 0.3 and 0.9 eV too high."}, "notes": ["It is in a supercell of 100 atoms that repeats every 10.3 Å.", "In the compound the chemical potential of Ag is at most its element's, and wherever it is lower, the vacancy costs less by as much.", "This functional tends to spread holes that may really be localised, with a distortion and a deep level, and no starting structure was made to localise one.", "Only the neutral defect was calculated, though in a crystal with a gap a charged one may cost less.", "The remaining notes are on the crystal's structure and ground state.", "r²SCAN puts Cu's and Ag's filled d levels too high, so such a compound's gap is typically 0.8 to 1.5 eV too narrow, and can close."], "values": {"formation_energy_with_its_atom_put_in_its_element_eV": 1.41, "element_as": "fcc Ag (space group Fm-3m)", "change_of_net_moment_muB": null}, "structure": {"cell": {"a": 2.88, "c": 18.39}, "sites": [["Ag", "3a", 0, 0, 0], ["Al", "3b", 0, 0, 0.5], ["O", "6c", 0, 0, 0.1148]], "relaxed_in": "r²SCAN", "starting_structure": "a calculated one from the Materials Cloud three-dimensional crystals database, as copied in the data set Massive Atomic Diversity"}, "ground_state": {"method": "r²SCAN", "program": "dft", "energy_above_hull_meV_per_atom": 0, "magnetic_order": "none"}, "notes_on_the_results": {"notes": ["With no atom moved, it would take 1.76 eV in a run without spin, and perhaps less with spin.", "Relaxing moves the nearest atoms: 2 O by 0.02 Å outwards on average.", "It has no moment in this cell, where both spins share an odd number of electrons equally, though a lone vacancy would have at least one unpaired. The crystal's gap in r²SCAN is 1.86 eV, and the vacancy leaves 1.0 holes in the valence band or near it.", "A learned potential (PET-OMat) gave DFT its first guess, and found no other low minimum by pushing the atoms around this vacancy."]}, "run_times": {"this_property": ["The learned potential PET-OMat, relaxations of a supercell with a vacancy (99 atoms, 1 defect position): 42 s on 16 vCPUs (Intel Xeon).", "r²SCAN relaxation in a fixed cell, 2 runs (9 k-points, 4 steps): 56 s (100 atoms) and 85 s (99 atoms) on 16 vCPUs.", "r²SCAN single point, 4 runs (99 atoms): from 27 s (9 k-points) to 1.7 min (3×3×3 k-mesh) on 16 vCPUs, summing to 3.5 min.", "r²SCAN single point, 2 runs (4 atoms): 2 s (225 k-points) and 3 s (675 k-points) on 4 vCPUs (AMD EPYC).", "Together these used 1.8 vCPU-hours.", "Its runs, timed or not, include those on the perfect crystal, but not any shared ones behind its element's energy."]}}